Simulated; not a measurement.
{"material": "YZn₁₂ on ZnO(10-10)", "family": "contacts to zinc oxide and gallium oxide", "design": {"semiconductor": "ZnO", "face": "(10-10)", "contact": "YZn12"}, "name": "YZn₁₂ on ZnO(10-10)", "semiconductor": "ZnO", "semiconductor_face": "(10-10)", "contact": "YZn12", "contact_structure": "relaxed from COD 1527707", "contact_space_group": "I4/mmm", "spin": "none, so any magnetic order is left out", "terminating_element": null, "segregated_element": null, "method": "Periodic cells of alternating semiconductor and contact, each with two interfaces and its own orientation of the contact, which takes the strain. The learned potential PET-MAD chose each cell's endings and arrangement. Our DFT code then relaxed all but the semiconductor's middle in r²SCAN (PAW, 480 eV). A barrier joins r²SCAN's Fermi level to the bulk's HSE06 band edges through the electrostatic potential in that middle, with spin–orbit coupling in the valence edge. It and the interface energy are means of the cell's two interfaces. The interface energy is against the bulk semiconductor and the strained contact, whose strain energy is the learned potential's, at the chemical potentials given, which are in the middle of any range that is left free, and against the pure element for any added atoms. That with no reservoir has each cell at the potentials that favour it least, of those that the two crystals allow. A relaxation has settled once its forces are under 0.12 eV/Å and the next step promises under 0.03 eV, or once they are under 0.35 eV/Å and two steps have gained under 0.03 eV.", "check_against_measurements": {"summary": "This method failed its comparison with measurements on such contacts. Against published electron barriers of 28 contacts on ZnO and β-Ga₂O₃, it was 0.57 eV off (root mean square), and 0.28 eV too low on average. The difference between two contacts was 0.75 eV off, which is worse than the 0.25 eV of predicting none, as it makes barriers vary with the metal far more than measured ones do. Compounds and interface energies are unchecked. That comparison came before the search was made to favour stoichiometric faces, and a rerun of most of its cases was still worse than predicting none. The calculated gaps of ZnO and β-Ga₂O₃ are only 2.50 and 4.19 eV, against a measured 3.35 (as quoted in Allen's thesis, University of Canterbury, 2008) and 4.88 (as quoted by Mock et al., Physical Review B 96, 245205, 2017), so hole barriers are probably too low. So these values are this method's, and aren't known to be a real contact's.", "properties": {}}, "notes": ["every interface is clean and at 0 K; the search lets the outer 3 to 4 Å of each crystal mix, which for a reactive metal can take up most or all of the contact, as that may be only 11 Å thick", "the search is short and can miss the lowest arrangement, and the barriers have no image lowering or band bending", "the k-mesh is shifted to leave out the zone's centre, so states at a band's very edge aren't sampled; a negative barrier means that the Fermi level lies in the band, and its size is rough", "VASP supplied the band edges' small steps from the k-mesh to the true extrema, and the spin–orbit shift", "in choosing the cells, any more or less O than a stoichiometric face has was priced at whichever end of the semiconductor's range of chemical potentials favours it least"], "caution": "Some of these results are doubtful; see the notes after them.", "electron_barrier_eV": -0.31, "hole_barrier_eV": 2.81, "hse06_band_gap_eV": 2.5, "interface_energy_J_per_m2": 0.0, "interface_energy_with_no_reservoir_J_per_m2": 0.83, "values_are": "means over the cells", "cells_without_a_result": 0, "barrier_standard_error_eV": 0.27, "barrier_standard_error_is": "from the 0.27 eV by which such a contact's cells usually scatter", "chemical_potentials_against_the_elements_eV": {"Zn": -0.12, "O": -3.15, "Y": -1.42}, "cells": [{"contact_face": "(110)", "contact_strains_percent": [4.8, 1.7], "area_angstrom2": 67.7, "formula": "O63Y9Zn112", "electron_barrier_eV": -0.31, "hole_barrier_eV": 2.81, "interface_energy_J_per_m2": 0.0, "rough_electron_barriers_at_the_semiconductors_upper_and_lower_faces_from_the_field_in_its_middle_eV": [-0.49, -0.13], "k_mesh": [6, 2, 1], "largest_force_eV_per_angstrom": 0.047, "relaxation_settled": true, "thickest_mixed_layer_angstrom": 4.1, "contact_atoms": 61, "contact_atoms_over_3.6_angstrom_from_the_semiconductors": 33, "structure_from_the_learned_potential": {"lattice_angstrom": [[0.0, 5.226, 0.0], [-12.955, 0.0, 0.0], [-0.982, 1.104, 36.801]], "species": ["Zn", "Zn", "Zn", "Zn", "Zn", "Zn", "Zn", "Zn", "Zn", "Zn", "Zn", "Zn", "Zn", "Zn", "Zn", "Y", "Y", "Zn", "Zn", "Y", "O", "O", "O", "O", "O", "O", "Zn", "O", "Zn", "O", "Zn", "Zn", "Zn", "O", "Zn", "O", "O", "Zn", "Zn", "O", "O", "O", "O", "O", "Zn", "Zn", "Zn", "Zn", "Zn", "O", "Zn", "O", "Zn", "O", "Zn", "O", "Zn", "O", "Zn", "O", "Zn", "O", "Zn", "O", "Zn", "O", "Zn", "O", "Zn", "O", "Zn", "O", "Zn", "O", "Zn", "O", "Zn", "O", "Zn", "O", "Zn", "O", "Zn", "O", "Zn", "O", "Zn", "O", "Zn", "O", "Zn", "O", "Zn", "O", "Zn", "O", "Zn", "O", "Zn", "O", "Zn", "O", "Zn", "O", "Zn", "O", "Zn", "O", "Zn", "O", "Zn", "O", "Zn", "Zn", "Zn", "O", "Zn", "O", "O", "O", "Zn", "O", "O", "O", "Zn", "Zn", "Zn", "O", "O", "Zn", "Zn", "Y", "Zn", "O", "O", "O", "Zn", "O", "Y", "O", "O", "Y", "Y", "Zn", "Zn", "Zn", "Zn", "Zn", "Zn", "Zn", "Zn", "Zn", "Zn", "Zn", "Zn", "Zn", "Zn", "Zn", "Zn", "Zn", "Zn", "Zn", "Zn", "Zn", "Zn", "Zn", "Zn", "Zn", "Zn", "Zn", "Zn", "Zn", "Zn", "Zn", "Y", "Y", "Zn", "Zn", "Zn", "Zn", "Zn", "Zn", "Zn", "Zn"], "cartesian_positions_angstrom": [[-9.996, 3.616, -15.289], [-10.057, 1.088, -15.221], [-3.51, 1.188, -14.994], [-3.48, 3.858, -14.973], [-12.385, 4.306, -14.481], [-5.598, 2.531, -14.257], [-1.225, 2.454, -14.172], [-7.662, 3.816, -13.718], [-7.591, 1.082, -13.704], [-1.833, 5.116, -13.364], [-5.214, 5.19, -13.15], [-10.071, 4.97, -13.027], [-9.68, 2.318, -12.937], [-12.449, 0.976, -12.818], [-11.856, 3.283, -12.139], [-3.516, 2.573, -12.029], [-8.058, 5.199, -10.692], [-4.829, 5.121, -10.606], [-11.24, 0.128, -10.5], [-1.543, 5.073, -10.41], [-1.824, 2.899, -10.343], [-4.753, 3.075, -10.296], [-8.074, 3.134, -10.23], [-11.473, 3.352, -10.165], [-6.36, 0.525, -9.455], [-9.683, 0.638, -9.394], [-6.431, 2.541, -9.374], [-3.297, 0.464, -9.34], [-9.779, 2.655, -9.382], [-12.829, 0.598, -9.318], [-0.035, 2.548, -9.284], [-3.34, 2.431, -9.069], [-6.467, 5.173, -7.517], [-6.461, 3.19, -7.525], [-9.705, 5.215, -7.489], [-9.729, 3.233, -7.504], [-0.038, 3.209, -7.462], [-3.265, 5.15, -7.377], [-12.904, 5.18, -7.398], [-3.25, 3.184, -7.348], [-8.071, 0.611, -6.596], [-1.613, 0.585, -6.565], [-4.884, 0.594, -6.549], [-11.303, 0.626, -6.544], [-8.105, 2.6, -6.562], [-11.32, 2.605, -6.53], [-4.929, 2.565, -6.466], [-1.599, 2.557, -6.459], [-4.865, 0.0, -4.638], [-4.861, 3.251, -4.66], [-1.618, 0.001, -4.639], [-1.619, 3.253, -4.655], [-11.329, 0.001, -4.645], [-11.339, 3.248, -4.689], [-8.096, 0.006, -4.679], [-8.096, 3.243, -4.71], [-6.478, 2.62, -3.74], [-6.478, 0.64, -3.74], [-3.239, 2.62, -3.74], [-3.239, 0.64, -3.74], [0.0, 2.62, -3.74], [0.0, 0.64, -3.74], [-9.716, 2.62, -3.74], [-9.716, 0.64, -3.74], [-3.239, 0.008, -1.87], [-3.239, 3.253, -1.87], [0.0, 0.008, -1.87], [0.0, 3.253, -1.87], [-9.716, 0.008, -1.87], [-9.716, 3.253, -1.87], [-6.478, 0.008, -1.87], [-6.478, 3.253, -1.87], [-4.858, 2.62, -0.935], [-4.858, 0.64, -0.935], [-1.619, 2.62, -0.935], [-1.619, 0.64, -0.935], [-11.336, 2.62, -0.935], [-11.336, 0.64, -0.935], [-8.097, 2.62, -0.935], [-8.097, 0.64, -0.935], [-1.619, 0.008, 0.935], [-1.619, 3.253, 0.935], [-11.336, 0.008, 0.935], [-11.336, 3.253, 0.935], [-8.097, 0.008, 0.935], [-8.097, 3.253, 0.935], [-4.858, 0.008, 0.935], [-4.858, 3.253, 0.935], [-3.239, 2.62, 1.87], [-3.239, 0.64, 1.87], [0.0, 2.62, 1.87], [0.0, 0.64, 1.87], [-9.716, 2.62, 1.87], [-9.716, 0.64, 1.87], [-6.478, 2.62, 1.87], [-6.478, 0.64, 1.87], [0.0, 0.008, 3.74], [0.0, 3.253, 3.74], [-9.716, 0.008, 3.74], [-9.716, 3.253, 3.74], [-6.478, 0.008, 3.74], [-6.478, 3.253, 3.74], [-3.239, 0.008, 3.74], [-3.239, 3.253, 3.74], [-1.624, 2.62, 4.612], [-1.607, 0.652, 4.679], [-11.339, 2.614, 4.636], [-11.323, 0.636, 4.684], [-8.088, 2.614, 4.649], [-8.115, 0.629, 4.712], [-4.863, 2.606, 4.651], [-4.862, 0.628, 4.678], [-11.32, 5.172, 6.474], [-8.096, 5.16, 6.514], [-4.871, 5.175, 6.509], [-1.636, 3.343, 6.466], [-1.556, 0.103, 6.558], [-4.942, 3.194, 6.562], [-11.281, 3.202, 6.577], [-8.099, 3.175, 6.615], [-3.239, 2.609, 7.325], [-3.227, 0.644, 7.409], [-6.513, 0.508, 7.456], [-12.855, 0.77, 7.444], [-0.078, 2.836, 7.395], [-9.679, 2.49, 7.446], [-6.488, 2.505, 7.556], [-9.759, 0.489, 7.673], [-3.134, 3.304, 9.127], [-9.048, 4.615, 9.228], [-3.572, 0.079, 9.254], [-11.717, 1.237, 9.283], [-6.004, 0.228, 9.39], [-12.74, 3.164, 9.418], [-9.914, 2.873, 9.543], [-6.609, 2.343, 9.583], [-1.493, 3.658, 10.268], [-7.576, 5.014, 10.465], [-4.689, 2.727, 10.511], [-10.174, 0.343, 10.595], [-12.906, 0.29, 10.833], [-8.428, 1.803, 10.868], [-11.459, 3.99, 11.261], [-2.615, 0.461, 11.491], [-6.73, 4.84, 12.419], [-0.242, 1.358, 12.46], [-2.207, 2.973, 12.489], [-4.266, 1.253, 13.298], [-6.59, 2.168, 13.304], [-10.805, 1.805, 13.367], [-4.476, 3.879, 13.392], [-8.893, 3.44, 13.632], [-2.12, 5.209, 13.988], [-12.905, 3.469, 13.998], [-8.546, 0.796, 14.339], [-0.007, 0.824, 14.972], [-6.782, 4.163, 15.025], [-2.223, 2.748, 15.034], [-10.725, 4.775, 15.024], [-4.732, 2.381, 15.623], [-4.461, 5.11, 15.687], [-11.016, 2.351, 15.855], [-2.151, 0.726, 16.578], [-8.79, 3.492, 16.502], [-6.874, 1.19, 16.414], [-0.265, 3.609, 16.595], [-12.253, 0.808, 17.432], [-5.874, 3.628, 17.45], [-9.548, 0.852, 17.308], [-3.148, 3.598, 17.345], [-1.264, 4.832, 18.729], [-7.719, 2.244, 18.695], [-7.717, 4.877, 18.66], [-1.328, 2.223, 18.628], [-10.928, 3.496, 18.717], [-4.516, 0.991, 18.643], [-9.412, 0.91, 20.111], [-3.165, 3.581, 19.954], [-12.409, 0.92, 19.926], [-5.845, 3.622, 19.985], [-0.334, 3.334, 20.824], [-6.755, 1.002, 20.95], [-8.663, 3.523, 20.807], [-2.312, 1.077, 20.807]]}, "structure_relaxed_in_r2scan": {"lattice_angstrom": [[0.0, 5.226, 0.0], [-12.955, 0.0, 0.0], [-0.937, 1.07, 36.888]], "species": ["Zn", "Zn", "Zn", "Zn", "Zn", "Zn", "Zn", "Zn", "Zn", "Zn", "Zn", "Zn", "Zn", "Zn", "Zn", "Y", "Y", "Zn", "Zn", "Y", "O", "O", "O", "O", "O", "O", "Zn", "O", "Zn", "O", "Zn", "Zn", "Zn", "O", "Zn", "O", "O", "Zn", "Zn", "O", "O", "O", "O", "O", "Zn", "Zn", "Zn", "Zn", "Zn", "O", "Zn", "O", "Zn", "O", "Zn", "O", "Zn", "O", "Zn", "O", "Zn", "O", "Zn", "O", "Zn", "O", "Zn", "O", "Zn", "O", "Zn", "O", "Zn", "O", "Zn", "O", "Zn", "O", "Zn", "O", "Zn", "O", "Zn", "O", "Zn", "O", "Zn", "O", "Zn", "O", "Zn", "O", "Zn", "O", "Zn", "O", "Zn", "O", "Zn", "O", "Zn", "O", "Zn", "O", "Zn", "O", "Zn", "O", "Zn", "O", "Zn", "O", "Zn", "Zn", "Zn", "O", "Zn", "O", "O", "O", "Zn", "O", "O", "O", "Zn", "Zn", "Zn", "O", "O", "Zn", "Zn", "Y", "Zn", "O", "O", "O", "Zn", "O", "Y", "O", "O", "Y", "Y", "Zn", "Zn", "Zn", "Zn", "Zn", "Zn", "Zn", "Zn", "Zn", "Zn", "Zn", "Zn", "Zn", "Zn", "Zn", "Zn", "Zn", "Zn", "Zn", "Zn", "Zn", "Zn", "Zn", "Zn", "Zn", "Zn", "Zn", "Zn", "Zn", "Zn", "Zn", "Y", "Y", "Zn", "Zn", "Zn", "Zn", "Zn", "Zn", "Zn", "Zn"], "cartesian_positions_angstrom": [[-10.024, 3.614, -15.304], [-10.152, 1.077, -15.224], [-3.536, 1.186, -15.0], [-3.508, 3.87, -15.022], [-12.405, 4.412, -14.533], [-5.605, 2.54, -14.257], [-1.184, 2.462, -14.202], [-7.687, 3.794, -13.71], [-7.619, 1.068, -13.749], [-1.797, 5.127, -13.395], [-5.246, 5.172, -13.139], [-10.046, 4.951, -13.037], [-9.751, 2.311, -12.981], [-12.366, 0.983, -12.757], [-11.924, 3.332, -12.154], [-3.525, 2.595, -12.05], [-8.042, 5.21, -10.694], [-4.809, 5.135, -10.614], [-11.244, 0.112, -10.5], [-1.528, 5.097, -10.437], [-1.808, 2.924, -10.336], [-4.725, 3.094, -10.285], [-8.063, 3.16, -10.199], [-11.465, 3.355, -10.148], [-6.346, 0.541, -9.451], [-9.681, 0.643, -9.403], [-6.406, 2.55, -9.395], [-3.274, 0.477, -9.337], [-9.776, 2.653, -9.4], [-12.828, 0.605, -9.298], [-0.031, 2.549, -9.295], [-3.314, 2.444, -9.075], [-6.46, 5.175, -7.535], [-6.454, 3.194, -7.525], [-9.705, 5.215, -7.51], [-9.728, 3.236, -7.505], [-0.039, 3.211, -7.458], [-3.264, 5.153, -7.397], [-12.899, 5.181, -7.409], [-3.248, 3.189, -7.343], [-8.068, 0.61, -6.599], [-1.612, 0.585, -6.559], [-4.88, 0.595, -6.545], [-11.297, 0.626, -6.539], [-8.101, 2.601, -6.577], [-11.32, 2.607, -6.54], [-4.925, 2.567, -6.473], [-1.596, 2.557, -6.461], [-4.865, -0.0, -4.646], [-4.861, 3.251, -4.656], [-1.618, 0.0, -4.647], [-1.619, 3.253, -4.649], [-11.328, 0.001, -4.652], [-11.339, 3.247, -4.686], [-8.096, 0.006, -4.693], [-8.095, 3.243, -4.709], [-6.478, 2.62, -3.74], [-6.478, 0.64, -3.74], [-3.239, 2.62, -3.74], [-3.239, 0.64, -3.74], [0.0, 2.62, -3.74], [0.0, 0.64, -3.74], [-9.716, 2.62, -3.74], [-9.716, 0.64, -3.74], [-3.239, 0.008, -1.87], [-3.239, 3.253, -1.87], [0.0, 0.008, -1.87], [0.0, 3.253, -1.87], [-9.716, 0.008, -1.87], [-9.716, 3.253, -1.87], [-6.478, 0.008, -1.87], [-6.478, 3.253, -1.87], [-4.858, 2.62, -0.935], [-4.858, 0.64, -0.935], [-1.619, 2.62, -0.935], [-1.619, 0.64, -0.935], [-11.336, 2.62, -0.935], [-11.336, 0.64, -0.935], [-8.097, 2.62, -0.935], [-8.097, 0.64, -0.935], [-1.619, 0.008, 0.935], [-1.619, 3.253, 0.935], [-11.336, 0.008, 0.935], [-11.336, 3.253, 0.935], [-8.097, 0.008, 0.935], [-8.097, 3.253, 0.935], [-4.858, 0.008, 0.935], [-4.858, 3.253, 0.935], [-3.239, 2.62, 1.87], [-3.239, 0.64, 1.87], [0.0, 2.62, 1.87], [0.0, 0.64, 1.87], [-9.716, 2.62, 1.87], [-9.716, 0.64, 1.87], [-6.478, 2.62, 1.87], [-6.478, 0.64, 1.87], [0.0, 0.008, 3.74], [0.0, 3.253, 3.74], [-9.716, 0.008, 3.74], [-9.716, 3.253, 3.74], [-6.478, 0.008, 3.74], [-6.478, 3.253, 3.74], [-3.239, 0.008, 3.74], [-3.239, 3.253, 3.74], [-1.621, 2.618, 4.614], [-1.608, 0.654, 4.672], [-11.337, 2.614, 4.646], [-11.324, 0.638, 4.677], [-8.089, 2.615, 4.664], [-8.115, 0.632, 4.704], [-4.866, 2.605, 4.657], [-4.86, 0.629, 4.67], [-11.312, 5.176, 6.473], [-8.108, 5.173, 6.519], [-4.868, 5.185, 6.513], [-1.63, 3.345, 6.462], [-1.552, 0.104, 6.561], [-4.945, 3.204, 6.555], [-11.285, 3.209, 6.575], [-8.104, 3.19, 6.619], [-3.241, 2.604, 7.316], [-3.22, 0.644, 7.401], [-6.515, 0.531, 7.432], [-12.852, 0.776, 7.443], [-0.08, 2.834, 7.4], [-9.68, 2.494, 7.455], [-6.491, 2.52, 7.561], [-9.763, 0.494, 7.677], [-3.142, 3.291, 9.111], [-9.05, 4.613, 9.244], [-3.572, 0.072, 9.259], [-11.731, 1.238, 9.291], [-6.004, 0.26, 9.36], [-12.745, 3.173, 9.421], [-9.908, 2.869, 9.524], [-6.607, 2.338, 9.584], [-1.52, 3.612, 10.266], [-7.553, 5.016, 10.449], [-4.692, 2.777, 10.506], [-10.167, 0.346, 10.581], [-12.896, 0.317, 10.852], [-8.425, 1.8, 10.862], [-11.46, 4.002, 11.255], [-2.623, 0.446, 11.516], [-6.705, 4.863, 12.418], [-0.216, 1.414, 12.443], [-2.218, 2.974, 12.507], [-4.311, 1.232, 13.285], [-6.619, 2.161, 13.341], [-10.817, 1.863, 13.375], [-4.491, 3.867, 13.409], [-8.888, 3.471, 13.636], [-2.14, 5.221, 14.001], [-12.909, 3.511, 14.018], [-8.57, 0.805, 14.43], [-0.046, 0.882, 14.988], [-6.79, 4.142, 15.033], [-2.22, 2.77, 15.028], [-10.764, 4.797, 15.01], [-4.752, 2.369, 15.598], [-4.466, 5.085, 15.711], [-10.989, 2.349, 15.849], [-2.166, 0.732, 16.572], [-8.778, 3.48, 16.525], [-6.857, 1.116, 16.469], [-0.229, 3.59, 16.599], [-12.247, 0.809, 17.428], [-5.879, 3.616, 17.472], [-9.547, 0.841, 17.306], [-3.148, 3.562, 17.344], [-1.272, 4.823, 18.732], [-7.708, 2.217, 18.725], [-7.74, 4.85, 18.688], [-1.306, 2.21, 18.638], [-10.926, 3.457, 18.738], [-4.514, 0.958, 18.692], [-9.427, 0.895, 20.166], [-3.155, 3.55, 20.002], [-12.39, 0.87, 19.951], [-5.85, 3.597, 20.048], [-0.324, 3.391, 20.824], [-6.732, 0.977, 20.972], [-8.632, 3.515, 20.842], [-2.302, 1.061, 20.832]]}}], "notes_on_the_results": {"notes": ["in cell 1 one or more of the contact's atoms have at least four O neighbours, as in their oxide, which the mixed layer's thickness can miss; the barrier is that of this reacted interface", "at electron barriers under 0.37 eV the Fermi level is inside r²SCAN's own conduction band, whose electrons may hold the barrier up", "in its cell the two crystals have mixed, so the interface isn't abrupt: the barrier there is that of the mixed layer found, and not of the contact's own crystal and face, and the interface energy includes the heat of that reaction, as far as this thin cell and short search let it go", "the search could add or remove atoms at the chemical potentials given, as if from a reservoir, and the interface energy includes what that gained; had the two crystals been their only source, with pure elements left over, the same cells would give 0.83 J/m², or less if those elements reacted in turn"]}, "run_times": ["structure search with the learned potential PET-MAD (184 atoms): 1,060 s on 16 vCPUs (AMD EPYC).", "r²SCAN relaxation in our DFT code (184 atoms): 362 s on 16 vCPUs (Intel Xeon).", "r²SCAN single point in our DFT code (184 atoms): 1,945 s on 16 vCPUs (Intel Xeon)."]}